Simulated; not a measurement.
{"formula": "In2O3", "space_group": "R-3c", "property": "point defect", "of": {"defect": "Al on In's site"}, "method": {"name": "HSE06 supercell at one k-point, with the atoms held where r²SCAN left them after a search in PBEsol, and corrected for its size", "program": "VASP 6.6.1, with our DFT code for the band gap and the permittivities, and pydefect 0.10.1 for the correction", "known_error": "This sort of defect wasn't checked systematically, but donors' levels deeper than 0.1 eV were 0.3 eV from measured ones on average, and anion vacancies' 0.5 eV; it binds localised holes less deeply than our study in r²SCAN, by up to 2 eV in the widest gaps."}, "notes": ["Charges from +2 to −2 were calculated, in a supercell of 60 atoms whose images lie 9.7 Å apart. There, at one mean-value k-point, away from Γ, VASP relaxed 14 defect structures with PBEsol, and then, with r²SCAN, the best at each charge that the defect held. A relaxation stops, often at its first step in the second functional, once it is predicted to gain under 4 meV more in the first or 8 meV in the second, and that gain is counted. One that runs out of steps may have up to 50 meV left. The size correction (after Kumagai and Oba) uses a static permittivity of 11.1 to 14.0 by axis.", "An electron that might trap itself beside it wasn't sought. Only the nearest neighbours are listed, so longer bonds may be left out.", "The remaining notes are on the crystal's structure and ground state.", "The measured crystal that matches it was made under high pressure, and may be only metastable at normal pressure.", "A real form can lie above another if it is made at high pressure or temperature. DFT can also misrank two forms, as r²SCAN puts rutile above anatase, and hcp Co above bcc.", "The gap of an oxide of Zn, Cd, In or tetravalent Sn in r²SCAN is often half the real one."], "caution": "Some of these results are doubtful; see the notes after them.", "structure": {"cell": {"a": 5.508, "c": 14.561}, "sites": [["In", "12c", 0, 0, 0.143], ["O", "18e", 0.2966, 0, 0.25]], "relaxed_in": "r²SCAN", "starting_structure": "a measured one from the Crystallography Open Database"}, "values": {"host_band_gap_eV": 2.74, "stable_charges": [1, 0], "transition_levels": [{"charges": "+1/0", "above_valence_band_eV": 0.65, "below_conduction_band_eV": 2.09}]}, "ground_state": {"method": "r²SCAN", "program": "our DFT code", "energy_above_hull_meV_per_atom": 21, "magnetic_order": "none"}, "notes_on_the_results": {"notes": ["VASP then ran HSE06 on two of the defect's structures and on the perfect cell, with the atoms held. Those are the states that were stable in r²SCAN or might become so, and the hybrid hasn't tested any other charge. The valence-band top is the perfect cell's highest level, moved by r²SCAN's step from its k-point to the true top, and the gap of 2.7 eV is HSE06's by our DFT code.", "As the Fermi level rises through the gap, the defect's charge goes from +1 to 0. (+1/0) lies 0.65 eV above the valence-band top and 2.09 eV below the conduction-band bottom. No negative state was found to be stable in the gap.", "Counting from the valence-band top, the study from r²SCAN's energies, in the same gap, has (+1/0) at 0.87 eV. That study's energy at a charge of +1 isn't plain r²SCAN's, whose self-interaction tends to spread a carrier. The trapped hole's energy is taken from its orbital, as calculated in the same structure without that carrier.", "At a charge of 0, it has 6 O at 1.93 to 2.07 Å, where In had 6 O at 2.13 to 2.26 Å. At a charge of +1, with one unpaired electron and 66% of the atoms' spin on one O, it has 6 O at 1.89 to 2.11 Å, where In had 6 O at 2.13 to 2.26 Å.", "With self-interaction taken out, the study in r²SCAN traps a hole 0.87 eV from the valence-band top, at a charge of +1. Methods can differ by half an eV or more on such a carrier, even on one structure.", "HSE06 often makes so wide a gap too narrow, by a few tenths of an eV or, in the widest, by over 2 eV, so levels may lie further from one edge or both than is given, and one just inside the true gap may be missed.", "The remaining notes are on the crystal's structure and ground state.", "The crystal lies 21 meV per atom above another structure of this formula, a measured one (COD 2310009) in space group Ia-3."]}, "run_times": {"this_property": ["Our DFT code, r²SCAN single point (10 atoms, 4×4×4 k-mesh): 6 s on 4 vCPUs (Intel Xeon Platinum 8488C).", "Our DFT code, HSE06 single point with band energies, 2 runs (10 atoms, 4×4×4 k-mesh, bands at 1 k-point): 9 to 13 s each on 16 vCPUs (AMD EPYC).", "Our DFT code, r²SCAN single point with band energies (10 atoms, 196 k-points, bands at 4 k-points): 11 s on 4 vCPUs (Intel Xeon).", "Our DFT code, r²SCAN DFPT Γ-point phonons, permittivity and Born charges with their ground state (10 atoms, 5×5×5 k-mesh, further k-points of its own for the field's response): 52 s on 4 vCPUs (Intel Xeon 6975P-C).", "pydefect, finite-size charge corrections, 21 runs: 2 to 3 s each on 4 vCPUs, summing to 43 s.", "Its runs, timed or not, include those on the perfect crystal, and the semilocal search for the defect's structures."]}}